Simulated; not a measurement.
{"formula": "Ag3SBr", "space_group": "Cmcm", "property": "orbital make-up of the electronic states", "method": {"name": "r²SCAN, with Löwdin's projections of the states", "program": "our DFT code", "known_error": "In our tests on 61 crystals, our DFT code and VASP agreed within 0.05 eV on a centre and 1 point on a share nine times in ten, but another choice of orbitals often changes a share by 10 to 60% of itself, and typically moves a centre by 0.1 eV, or by 0.3 for an early metal's d and 0.7 for a metal's p."}, "notes": ["Our DFT code projects the states on free atoms' orbitals, made orthogonal by Löwdin's method, and our own script averages over energy, so counts and shares are approximate.", "A shell's centre is the mean energy of the middle 80% of its filled states, over all its element's atoms, and its marks are the means around their 10% and 90% points. Its count includes its share of the bonds, so a formally empty shell has one too.", "Energies are from the valence-band top, and states are counted down to −12 eV, or −17 for S 3p and Br 4p. A shell may have gaps between its marks, so its centre is a mean and needn't be a level. Weight in a distant band can pull a mark far out, and the centre too.", "The shares of the highest filled and the lowest empty state are means over any states that are degenerate with them. Those within 0.3 eV can differ, since a flatter band nearby can outweigh that state.", "These states are calculated without spin–orbit coupling, which would split Br 4p.", "The remaining notes are on the crystal's structure and ground state.", "r²SCAN puts Cu's and Ag's filled d levels too high, so such a compound's gap is typically 0.6 to 1.1 eV too narrow, and can close."], "caution": "Some of these results are doubtful; see the notes after them.", "structure": {"cell": {"a": 9.629, "b": 9.574, "c": 9.78}, "sites": [["Ag", "8e", 0.1718, 0, 0], ["Ag", "8f", 0, 0.2945, -0.048], ["Ag", "8g", 0.2201, 0.2828, 0.25], ["S", "8d", 0.25, 0.25, 0], ["Br", "4c", 0, 0.4925, 0.25], ["Br", "4c", 0, 1.0099, 0.25]], "relaxed_in": "r²SCAN", "starting_structure": "a calculated one from the Materials Project"}, "values": {"filled_shells": {"Ag 4d": {"electrons_per_atom": 9.9, "centre_eV": -3.23, "lower_mark_eV": -4.6, "upper_mark_eV": -1.8}, "S 3p": {"electrons_per_atom": 5.0, "centre_eV": -3.41, "lower_mark_eV": -5.7, "upper_mark_eV": -0.5}, "Br 4p": {"electrons_per_atom": 5.6, "centre_eV": -2.88, "lower_mark_eV": -4.5, "upper_mark_eV": -0.9}}, "shares_within_0.3_eV_of_the_valence_band_top_percent": {"Ag 4d": 38, "S 3p": 34, "Br 4p": 19, "the rest": 9}, "shares_within_0.3_eV_of_the_conduction_band_bottom_percent": {"Ag 4d": 12, "S 3p": 5, "Br 4p": 3, "the rest": 81}, "shares_of_the_highest_filled_state_percent": {"Ag 4d": 37, "S 3p": 31, "Br 4p": 22, "the rest": 9}, "shares_of_the_lowest_empty_state_percent": {"Ag 4d": 12, "the rest": 88}}, "ground_state": {"method": "r²SCAN", "program": "our DFT code", "energy_above_hull_meV_per_atom": 33, "magnetic_order": "none"}, "notes_on_the_results": {"notes": ["The rest of the states lies in shells that aren't named, such as most elements' outer s, or in no orbital, as between the atoms. At the conduction-band bottom it is so large that the named shells are a poor description. Most metals' empty p shells aren't projected on, so their neighbours' counts and shares take in part of that weight.", "The remaining notes are on the crystal's structure and ground state.", "The crystal's relaxation moved far from the starting structure.", "Another structure of this formula, one from the Materials Project in space group Fmm2, lies 17 meV per atom below the crystal."]}, "run_times": {"this_property": ["Our DFT code, r²SCAN single point with density of states (20 atoms, 75 k-points, 384-point k-mesh for the density of states): 32 s on 16 vCPUs (AMD EPYC)."]}}